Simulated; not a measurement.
{"formula": "YCu2Zn5", "space_group": "Immm", "property": "electric field gradients and quadrupole couplings", "method": {"name": "r²SCAN", "program": "dft", "known_error": "In our tests on 74 crystals, 83 quadrupole couplings of various elements lay typically 10% from the measured ones, and within 25% four times in five, though small ones can be far off."}, "notes": ["The gradients are for atoms at rest. Vzz is the tensor's principal value of largest size. A coupling is the size of eQVzz/h, for the isotope's tabulated quadrupole moment Q (Stone, IAEA, INDC(NDS)-0833, 2021). A site's number counts its element's sites in the structure's order."], "caution": "Some of these results are doubtful; see the notes after them.", "values": {"sites": {"Y": {"Vzz_1e21_V_per_m2": 6.79, "asymmetry": 0.74}, "Cu": {"Vzz_1e21_V_per_m2": -1.93, "asymmetry": 0.98, "isotope": "63Cu", "quadrupole_coupling_size_MHz": 10.3, "highest_NQR_line_MHz": 5.89}, "Zn1": {"Vzz_1e21_V_per_m2": -5.73, "asymmetry": 0.09, "isotope": "67Zn", "quadrupole_coupling_size_MHz": 16.9, "highest_NQR_line_MHz": 5.06}, "Zn2": {"Vzz_1e21_V_per_m2": -3.83, "asymmetry": 0.1, "isotope": "67Zn", "quadrupole_coupling_size_MHz": 11.3, "highest_NQR_line_MHz": 3.38}}}, "structure": {"cell": {"a": 3.759, "b": 7.131, "c": 9.452}, "sites": [["Y", "2a", 0, 0, 0], ["Cu", "4j", 0.5, 0, 0.2446], ["Zn", "2d", 0.5, 0, 0.5], ["Zn", "8l", 0, 0.1885, 0.3543]], "relaxed_in": "r²SCAN", "starting_structure": "a calculated one from the Alexandria database"}, "ground_state": {"method": "r²SCAN", "program": "dft", "energy_above_hull_meV_per_atom": 80, "magnetic_order": "none"}, "notes_on_the_results": {"notes": ["By Löwdin's projections, Cu's d orbitals hold 9.79 electrons, and dxy + dx²−y² − (dxz + dyz)/2 − dz² is +0.02, with z along the axis of Vzz. These counts move charge from anions to cations, so they compare only between sites with like neighbours, and to about 0.03 electron. A positive imbalance makes Vzz more positive, but uneven p orbitals, which aren't counted, often outweigh it.", "At Y, Zn1 and Zn2, a coarser mesh of k-points may change the gradient by up to a quarter, or by 0.04 × 10²¹ V/m² where it is small.", "Where the asymmetry is near 1, Vzz's sign and axis say little."]}, "run_times": {"this_property": ["r²SCAN single point with electric field gradients, 2 runs (8 atoms): 15 s (1,728 k-points) and 28 s (3,456 k-points) on 16 vCPUs (AMD EPYC).", "r²SCAN single point (8 atoms, 864 k-points): 50 s on 4 vCPUs (Intel Xeon).", "Together these used 15 vCPU-minutes."]}}